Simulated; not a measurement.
{"formula": "K4U3ZrSe8", "space_group": "R-3m", "property": "altermagnetism and spin splitting", "method": {"name": "r²SCAN+rVV10", "program": "dft", "known_error": "Its classing of a given order agreed with a second analysis for all 137 antiferromagnets in our tests, so it is as sure as the calculated order and structure."}, "notes": ["These values belong to the calculated collinear order, which may well not be the real one, and another order would have others.", "The values leave out spin–orbit coupling.", "The remaining notes are on the crystal's structure and ground state.", "A partly filled 5f shell has several states in r²SCAN, and a calculation can end in one that is up to 0.1 eV per atom above the lowest, with another gap and another ranking of the magnetic orders. In our tests, r²SCAN's volumes for metals with moments on uranium ran from 4% too small to 7% too large.", "The moments on uranium are the spins alone, without the orbital moment, which opposes the spin and is usually as large or larger. The real moments on uranium, and their order, may be quite different, and in many such metals they vanish.", "DFT can miss strong correlation in the 5f bands of uranium, so the real states at the Fermi level may be quite different.", "r²SCAN+rVV10 can give a metal moments that are too large, or that the real one lacks, and can choose the wrong order."], "caution": "The crystal's structure or ground state is in some doubt; see the notes after the results.", "values": {"is_altermagnet": false, "largest_spin_moment_within_a_sphere_μB": 2.61}, "structure": {"cell": {"a": 8.355, "c": 22.857}, "sites": [["K", "3a", 0, 0, 0], ["K", "9e", 0.5, 0, 0], ["U", "9d", 0.5, 0, 0.5], ["Zr", "3b", 0, 0, 0.5], ["Se", "6c", 0, 0, 0.2392], ["Se", "18h", 0.1595, 0.8405, 0.5698]], "relaxed_in": "r²SCAN+rVV10", "starting_structure": "a calculated one from the Alexandria database"}, "ground_state": {"method": "r²SCAN+rVV10", "program": "dft", "energy_above_hull_meV_per_atom": 19, "magnetic_order": "antiferromagnetic", "kind_of_order_is_decided_in_this_method": false}, "notes_on_the_results": {"notes": ["In the calculated order, spins are parallel out to 7.24 Å, and opposed in all of the U–U pairs at 7.99 Å and in all of the U–Zr pairs at 7.99 Å. The real crystal's pattern can be another.", "It isn't an altermagnet, since a translation takes one spin's atoms to the other's, which makes the two spins' bands the same at every k-point. None of the orders that were searched is one.", "The remaining notes are on the crystal's structure and ground state.", "The magnetic order is undecided, since the lowest states are too close to rank with confidence.", "The Zr ions lie on a symmetry axis and, by a rough count from the net moment, may have their d level partly filled, and no run started from a Jahn–Teller distortion that alternates from ion to ion. So r²SCAN+rVV10 could have missed a gap that needs such a distortion, or an order of the orbitals or charges."]}}